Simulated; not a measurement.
{"formula": "MgNi7As2", "space_group": "I4/mmm", "property": "relaxed structure and formation energy", "method": {"name": "r²SCAN", "program": "dft", "known_error": "On compounds other than oxides and halides in our tests, it missed measured formation enthalpies by 0.06 eV per atom and volumes by 1.6% on average. Its competing phases and elements may have used any of our builds. Put on one zero, their energies agreed within 0.13 meV per atom in nine of ten, but about one magnetic run in fifty ended in another state."}, "notes": ["A learned potential took the relaxation's first steps, and DFT finished it. No distortion of lower symmetry was looked for, except any that an order of spins or orbitals brings, so the crystal may be unstable against one.", "The hull is built from a list of measured and predicted phases of these elements, in the same method. Most of those were relaxed by a learned potential and then loosely by DFT, which in a few left the potential's cell as it was.", "In our tests the cohesive energies of 22 transition metals missed by 0.4 eV per atom on average, and a compound carries its elements' errors in proportion.", "The states at the Fermi level are averaged over about 0.1 eV.", "A label such as Ni1 counts that element's sites, in the structure's order.", "The formation energy is relative to hcp Mg, ferromagnetic fcc Ni and black As (not its usual form).", "Our list of phases has no other structure of this formula, so none was compared."], "structure": {"cell": {"a": 3.692, "c": 18.492}, "sites": [["Mg", "2a", 0, 0, 0], ["Ni", "2b", 0, 0, 0.5], ["Ni", "4d", 0, 0.5, 0.25], ["Ni", "8g", 0, 0.5, 0.0971], ["As", "4e", 0, 0, 0.3291]], "relaxed_in": "r²SCAN", "before_relaxation": {"source": "a guess, made by putting other elements into a known structure and scaling its cell", "space_group": "I4/mmm", "cell": {"a": 3.714, "c": 18.653}, "sites": [["Mg", "2a", 0, 0, 0], ["Ni", "2b", 0, 0, 0.5], ["Ni", "4d", 0, 0.5, 0.25], ["Ni", "8g", 0, 0.5, 0.0986], ["As", "4e", 0, 0, 0.3297]]}}, "values": {"formation_energy_eV_per_atom": -0.155, "energy_above_hull_meV_per_atom": 79, "cohesive_energy_eV_per_atom": 4.16, "band_gap_eV": 0.0, "states_at_fermi_level_per_eV_per_atom": 0.4, "unenhanced_sommerfeld_coefficient_mJ_per_K2_per_mol_of_atoms": 0.95, "density_g_per_cm3": 7.71, "volume_Å3_per_atom": 12.6, "magnetic_order": "none", "dimensions_of_bonding": 3, "is_polar": false, "nearest_neighbours_Å": {"Ni–As": 2.3, "Mg–Ni": 2.58, "Ni–Ni": 2.58}, "neighbours": {"Mg": "12 Ni (8 at 2.58 and 4 at 2.61 Å) [cuboctahedron]", "Ni1": "8 Ni at 2.58 Å and 4 Mg at 2.61 Å [cuboctahedron]", "Ni2": "4 As at 2.36 Å and 6 Ni (4 at 2.61 and 2 at 2.83 Å) [NiAs₄ tetrahedron, angles 103 to 113°]", "Ni3": "2 As at 2.30 Å (107° apart), 2 Mg at 2.58 Å and 7 Ni (2 at 2.58, 4 at 2.61 and 1 at 2.83 Å)", "As": "8 Ni (4 at 2.30 and 4 at 2.36 Å) [AsNi₈ cube]"}, "shortest_distances_of_other_pairs_Å": {"Mg–Mg": 3.69}, "lowest_mixture_of_other_formulas": [{"formula": "Ni12As5", "space_group": "I4/m", "share_of_atoms": 0.453, "formation_energy_eV_per_atom": -0.224, "structure_is_by_analogy": true}, {"formula": "Ni", "share_of_atoms": 0.38}, {"formula": "Mg3As2", "space_group": "Ia-3", "share_of_atoms": 0.167, "formation_energy_eV_per_atom": -0.794, "structure_is_from": "the Materials Project"}], "energy_above_that_mixture_meV_per_atom": 79}, "notes_on_the_results": {"notes": ["Through its 4 As, Ni2 shares edges with 6 Ni, and corners with 16 Ni (Ni–As–Ni 103 to 178°). Through its 2 As, Ni3 shares an edge with 1 Ni, and corners with 12 Ni (Ni–As–Ni 69 to 178°). That count leaves out Mg.", "No lower state came from starting with parallel spins."]}, "run_times": {"relaxation_and_ground_state": ["The learned potential PET-OMat, first guess at the structure, which DFT may not use (10 atoms): 7 s on 4 vCPUs (AMD EPYC).", "r²SCAN single point, 5 runs (10 atoms): from 8 s (256 k-points, light settings) to 16 s (800 k-points) on 4 vCPUs (AMD EPYC), summing to 67 s.", "r²SCAN relaxation (10 atoms, 288 k-points, 6 steps): 18 s on 4 vCPUs (AMD EPYC).", "r²SCAN single point with band energies (10 atoms, 512 k-points, bands at 184 k-points): 11 s on 16 vCPUs (AMD EPYC).", "Together these used 9.1 vCPU-minutes."]}}